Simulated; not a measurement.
{"formula": "MnCu4Zn5", "space_group": "P4/mmm", "property": "magnetic ground state among collinear orders", "method": {"name": "r²SCAN", "program": "dft", "known_error": "On metals of V to Ni other than oxides and halides in our tests, it told rightly whether a magnet has a net moment or is an antiferromagnet in 82 of 96, made strong magnets' net moments 14% too large on average, and gave moments to 13 of 22 that have no magnetic order. Its competing phases and elements may have used any of our builds. Put on one zero, their energies agreed within 0.13 meV per atom in nine of ten, but about one magnetic run in fifty ended in another state."}, "notes": ["The moments are spins alone, and a site's is that within a sphere whose radius is about 0.4 of its atom's shortest bond.", "A label such as Zn2 counts that element's sites, in the structure's order.", "Plain r²SCAN's moments in the antiferromagnetic metals that we tested were about right where the measured ones are large, but 1 to 2 μB too high where those are about 2 μB or less. Plain r²SCAN also gives moments, small or large, to many metals that have no magnetic order."], "caution": "Some of these results are doubtful; see the notes after them.", "values": {"magnetic_order": "antiferromagnetic", "kind_of_order_is_decided_in_this_method": true, "net_moment_μB_per_formula_unit": 0.0, "site_moments_μB": {"Mn": [3.85, -3.85], "Zn2": [0.04, -0.04]}, "list_of_orders": [{"order": "the ground state's order (spins opposed in none of the Mn–Mn pairs at 2.91 Å and all at 15.17 Å)", "energy_meV_per_magnetic_atom": -16.4}, {"order": "parallel spins", "energy_meV_per_magnetic_atom": 0}, {"order": "spins opposed in 1/4 of the Mn–Mn pairs at 2.91 Å and all at 15.17 Å", "energy_meV_per_magnetic_atom": 32}, {"order": "spins opposed in all of the Mn–Mn pairs at 2.91 Å and all at 15.17 Å", "energy_meV_per_magnetic_atom": 40}]}, "structure": {"cell": {"a": 2.882, "c": 15.448}, "sites": [["Mn", "1a", 0, 0, 0], ["Cu", "2g", 0, 0, 0.2099], ["Cu", "2g", 0, 0, 0.4034], ["Zn", "1d", 0.5, 0.5, 0.5], ["Zn", "2h", 0.5, 0.5, 0.1132], ["Zn", "2h", 0.5, 0.5, 0.3065]], "relaxed_in": "r²SCAN", "starting_structure": "a calculated one from the Alexandria database"}, "ground_state": {"method": "r²SCAN", "program": "dft", "energy_above_hull_meV_per_atom": 19}, "notes_on_the_results": {"notes": ["By their coarse meshes of k-points, the list's energies can be several meV off.", "Spins are parallel out to 14.70 Å, and opposed in all of the Mn–Mn pairs at 15.45 Å and in none at 15.52 Å. The spins form alternating (001) layers, 15.4 Å apart.", "This is the lowest state found from eight collinear starts. The list's distances and energies, per Mn, are from rougher runs with fewer k-points, on the structure to which parallel spins first relaxed. With the two compared states relaxed and with the full k-points, this state lies 8.8 meV per Mn below parallel spins. The list leaves out further states, from +50 up."]}}